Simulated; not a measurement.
{"formula": "CuC8H16S4I", "space_group": "I4", "property": "orbital make-up of the electronic states", "method": {"name": "r²SCAN+rVV10, with Löwdin's projections of the states", "program": "our DFT code", "known_error": "In our tests on 61 crystals, our DFT code and VASP agreed within 0.05 eV on a centre and 1 point on a share nine times in ten, but another choice of orbitals often changes a share by 10 to 60% of itself, and typically moves a centre by 0.1 eV, or by 0.3 for an early metal's d and 0.7 for a metal's p."}, "notes": ["Our DFT code projects the states on free atoms' orbitals, made orthogonal by Löwdin's method, and our own script averages over energy, so counts and shares are approximate.", "A shell's centre is the mean energy of the middle 80% of its filled states, over all its element's atoms, and its marks are the means around their 10% and 90% points. Its count includes its share of the bonds, so a formally empty shell has one too.", "Energies are from the valence-band top, and states are counted down to −12 eV, or −17 for C 2p, S 3p and I 5p. A shell may have gaps between its marks, so its centre is a mean and needn't be a level. Weight in a distant band can pull a mark far out, and the centre too.", "The shares of the highest filled and the lowest empty state are means over any states that are degenerate with them. Those within 0.3 eV can differ, since a flatter band nearby can outweigh that state.", "The rest of the states lies in shells that aren't named, such as most elements' outer s, or in no orbital, as between the atoms. Most metals' empty p shells aren't projected on, so their neighbours' counts and shares take in part of that weight.", "These states are calculated without spin–orbit coupling, which would split I 5p.", "The remaining notes are on the crystal's structure and ground state.", "r²SCAN binds monovalent Cu in halides too weakly against divalent Cu and the metal, by 0.3 to 0.5 eV for each Cu atom in our tests against measurement. So it makes the real CuCl, CuBr and CuI unstable, and halides with less Cu too stable.", "r²SCAN+rVV10 puts Cu's and Ag's filled d levels too high, so such a compound's gap is typically 0.6 to 1.1 eV too narrow, and can close."], "structure": {"cell": {"a": 8.807, "c": 8.234}, "sites": [["Cu", "2a", 0, 0, -0.0121], ["C", "8c", 0.1097, 0.3145, 0.7823], ["C", "8c", 0.1836, 0.7939, 0.7209], ["H", "8c", 0.0776, 0.3869, 0.6802], ["H", "8c", 0.1169, 0.8539, 0.6291], ["H", "8c", 0.115, 0.6742, 0.3668], ["H", "8c", 0.1897, 0.2696, 0.1685], ["S", "8c", 0.0608, 0.7419, 0.8891], ["I", "2a", 0, 0, 0.3061]], "relaxed_in": "r²SCAN+rVV10", "starting_structure": "a measured one from the Crystallography Open Database"}, "values": {"filled_shells": {"Cu 3d": {"electrons_per_atom": 9.8, "centre_eV": -1.4, "lower_mark_eV": -2.9, "upper_mark_eV": -0.4}, "C 2p": {"electrons_per_atom": 3.2, "centre_eV": null, "lower_mark_eV": null, "upper_mark_eV": -4.6}, "H 1s": {"electrons_per_atom": 0.6, "centre_eV": -6.88, "lower_mark_eV": -10.5, "upper_mark_eV": -4.1}, "S 3p": {"electrons_per_atom": 4.1, "centre_eV": null, "lower_mark_eV": null, "upper_mark_eV": -1.7}, "I 5p": {"electrons_per_atom": 5.6, "centre_eV": -2.09, "lower_mark_eV": -3.3, "upper_mark_eV": -0.9}}, "shares_within_0.3_eV_of_the_valence_band_top_percent": {"Cu 3d": 55, "S 3p": 38, "H 1s": 2, "C 2p": 2, "the rest": 3}, "shares_within_0.3_eV_of_the_conduction_band_bottom_percent": {"S 3p": 35, "C 2p": 20, "H 1s": 9, "Cu 3d": 2, "the rest": 34}, "shares_of_the_highest_filled_state_percent": {"Cu 3d": 55, "S 3p": 39, "H 1s": 2, "C 2p": 1, "the rest": 3}, "shares_of_the_lowest_empty_state_percent": {"S 3p": 33, "C 2p": 20, "H 1s": 9, "Cu 3d": 2, "the rest": 36}}, "ground_state": {"method": "r²SCAN+rVV10", "program": "our DFT code", "energy_above_hull_meV_per_atom": 68, "magnetic_order": "none"}, "notes_on_the_results": {"notes": ["Part of C 2p lies far down, among the s bands, which pull its lower mark down to −11.7 eV, and can pull its centre too, which comes out at −7.20 eV, so neither is given as a value.", "Part of S 3p lies far down, among the s bands, which pull its lower mark down to −9.2 eV, and can pull its centre too, which comes out at −4.55 eV, so neither is given as a value."]}, "run_times": {"this_property": ["Our DFT code, r²SCAN+rVV10 single point with density of states (30 atoms, 4×4×4 k-mesh, 9×9×9 k-mesh for the density of states): 30 s on 16 vCPUs (AMD EPYC)."]}}